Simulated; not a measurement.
{"formula": "Cu2ZnGeTe2S2", "space_group": "C2", "property": "Seebeck coefficient against doping and temperature", "of": {"carriers": "electrons"}, "method": {"name": "Boltzmann equation at a constant relaxation time, on HSE06's bands with spin–orbit coupling, as our own script fitted them to its levels and r²SCAN's", "program": "The DFT code and BoltzTraP2 26.3.1", "known_error": "In our tests on 16 doped crystals with gaps under 1 eV in r²SCAN, it missed 66 measured coefficients by 20 μV/K in the median, and nine in ten by under 70."}, "notes": ["BoltzTraP2 interpolated the bands from 593 k-points that symmetry leaves distinct, and misses further points near the edges by about 2 meV.", "Each mass is that of one parabolic band with as many electrons and the same conductivity or Seebeck coefficient. Those are of the electrons alone, and count the undoped crystal's own among them.", "The values without an axis are for grains of all orientations side by side. In so low a symmetry the axes are the conductivity's principal ones, which are found anew at each doping and temperature.", "While one sign of carrier conducts, the coefficient depends on how the relaxation time changes with energy, and not on its length. The second set of values has scattering in proportion to the density of states, which in doped crystals missed measurements by more, nearly always falling short, and sometimes had the wrong sign.", "The highest power factor is sought among the dopings of 10¹⁷ to 10²¹ per cm³ that give the coefficient the carriers' own sign, and leave the Fermi level within 0.5 eV of the gap.", "Doping only moves the Fermi level in the static crystal's bands, which is crude at 10²¹ per cm³. Phonon drag and polarons are left out, and whether the crystal can be so doped or so heated isn't calculated.", "The remaining notes are on the crystal's structure and ground state.", "r²SCAN puts Cu's and Ag's filled d levels too high, so such a compound's gap is typically 0.6 to 1.1 eV too narrow, and can close."], "caution": "Some of these results are doubtful; see the notes after them.", "values": {"net_doping_per_cm3": [1e+18, 1e+19, 1e+20, 1e+21], "seebeck_coefficient_microvolt_per_K": {"300 K": [-382, -206, -74, -21], "600 K": [-497, -304, -136, -47], "900 K": [-534, -366, -186, -70]}, "seebeck_coefficient_with_scattering_by_density_of_states_microvolt_per_K": {"300 K": [-256, -107, -34, 15], "600 K": [-394, -209, -71, 22], "900 K": [-458, -274, -106, 16]}, "seebeck_coefficient_by_axis_microvolt_per_K": {"best conducting": {"300 K": [-386, -208, -75, -25], "600 K": [-499, -305, -137, -53], "900 K": [-539, -369, -189, -79]}, "second": {"300 K": [-379, -204, -75, -26], "600 K": [-497, -304, -138, -55], "900 K": [-537, -370, -191, -80]}, "third": {"300 K": [-382, -205, -72, -4], "600 K": [-494, -300, -131, -18], "900 K": [-522, -358, -174, -34]}}, "conductivity_over_relaxation_time_1e18_per_ohm_m_s": {"300 K": [0.12, 1.1, 9.0, 46], "600 K": [0.097, 0.95, 8.3, 45], "900 K": [0.087, 0.81, 7.3, 42]}, "conductivity_over_relaxation_time_by_axis_1e18_per_ohm_m_s": {"best conducting": {"300 K": [0.13, 1.2, 10, 56], "600 K": [0.11, 1.0, 9.3, 54], "900 K": [0.096, 0.9, 8.2, 50]}, "second": {"300 K": [0.13, 1.2, 9.5, 54], "600 K": [0.1, 1.0, 8.8, 52], "900 K": [0.093, 0.86, 7.9, 49]}, "third": {"300 K": [0.1, 0.93, 7.5, 29], "600 K": [0.081, 0.79, 6.8, 28], "900 K": [0.071, 0.66, 5.8, 25]}}, "undoped_seebeck_coefficient_microvolt_per_K": {"600 K": -378, "900 K": -237}, "undoped_seebeck_coefficient_with_scattering_by_density_of_states_microvolt_per_K": {"600 K": -658, "900 K": -456}, "undoped_seebeck_coefficient_by_axis_microvolt_per_K": {"best conducting": {"600 K": -378, "900 K": -280}, "second": {"600 K": -434, "900 K": -240}, "third": {"600 K": -310, "900 K": -180}}, "undoped_conductivity_over_relaxation_time_1e18_per_ohm_m_s": {"600 K": 0.00058, "900 K": 0.024}, "undoped_conductivity_over_relaxation_time_by_axis_1e18_per_ohm_m_s": {"best conducting": {"600 K": 0.00061, "900 K": 0.026}, "second": {"600 K": 0.00061, "900 K": 0.026}, "third": {"600 K": 0.00051, "900 K": 0.021}}, "undoped_carriers_of_each_sign_per_cm3": {"600 K": 4200000000000000.0, "900 K": 2.1e+17}, "fermi_level_above_the_conduction_band_bottom_eV": {"300 K": [-0.04, 0.03, 0.16, 0.46], "600 K": [-0.15, -0.03, 0.13, 0.45], "900 K": [-0.29, -0.12, 0.09, 0.42]}, "conductivity_mass_in_electron_masses": {"300 K": [0.24, 0.26, 0.31, 0.61], "600 K": [0.29, 0.3, 0.34, 0.63], "900 K": [0.34, 0.35, 0.39, 0.68]}, "seebeck_mass_in_electron_masses": {"300 K": [0.42, 0.47, 0.55, 0.71], "600 K": [0.51, 0.52, 0.57, 0.78], "900 K": [0.57, 0.57, 0.61, 0.8]}, "highest_power_factor_over_relaxation_time_1e10_W_per_m_K2_s": {"300 K": 5.6, "600 K": 15, "900 K": 26}, "doping_at_that_power_factor_per_cm3": {"300 K": 4e+19, "600 K": 1e+20, "900 K": 2e+20}, "seebeck_coefficient_at_that_power_factor_microvolt_per_K": {"300 K": -125, "600 K": -138, "900 K": -144}, "gap_of_these_bands_eV": 0.93}, "structure": {"cell": {"a": 12.555, "b": 5.648, "c": 5.645, "beta": 115.85}, "sites": [["Cu", "4c", 0.2497, 0, 0.3055], ["Zn", "2a", 0, 0.5293, 0], ["Ge", "2b", 0, 0.964, 0.5], ["Te", "4c", 0.1364, 0.2413, 0.8805], ["S", "4c", 0.1242, 0.7493, 0.378]], "relaxed_in": "r²SCAN", "starting_structure": "a calculated one from the Open Quantum Materials Database"}, "ground_state": {"method": "r²SCAN", "program": "dft", "energy_above_hull_meV_per_atom": 58, "magnetic_order": "none"}, "notes_on_the_results": {"notes": ["The bands are r²SCAN's, corrected by a fit to HSE06's own levels at 40 k-points. Near the edges the fit misses a point that is left out of it by about 7 meV, on average.", "The bands have a gap of 0.93 eV, against a gap of 0.33 eV in r²SCAN with spin–orbit coupling. HSE06 was made self-consistent on a thin k-mesh, which can widen a narrow gap by about 0.05 eV.", "Within 0.3 eV of their bottom, the conduction bands have minima at Γ (one valley) and at the zone-boundary point k = (0.5, 0.5, −0.5) (2 valleys, 0.04 eV higher). Here k is in the reciprocal axes of the conventional cell. Valleys with a barrier of under 15 meV between them count as one.", "The undoped crystal's own electrons and holes change the coefficient by 10 μV/K or more up to 10¹⁸ per cm³ at 900 K, and the second set's often at heavier doping and lower temperature too. Those values hang on the gap, and on giving electrons and holes the same relaxation time.", "The undoped values hang on the gap, and the coefficient above all on the assumption that electrons and holes have the same relaxation time. At 600 K they hold only for a perfect crystal, since a real one's defects can outnumber so few carriers. At 300 K the gap is too wide for the sums to give them."]}, "run_times": {"this_property": ["r²SCAN+SOC single point with band energies, 10 runs (8 atoms, 96 k-points): from 15 s (bands at 9 k-points) to 44 s (bands at 125 k-points) on 16 vCPUs (AMD EPYC), summing to 4.4 min.", "Gaussian-process model of a hybrid's correction to the bands, 3 runs: 3 s each on 4 vCPUs (AMD EPYC), summing to 9 s.", "HSE06+SOC single point with band energies, 2 runs (8 atoms, 24 k-points, light settings): 78 s (bands at 13 k-points) and 2.0 min (bands at 18 k-points) on 16 vCPUs (AMD EPYC).", "BoltzTraP2, band interpolation and Boltzmann transport (8 atoms, 8 bands, 593 irreducible k-points): 31 s on 4 vCPUs (AMD EPYC).", "BoltzTraP2, band interpolation and search for valleys (8 atoms, 8 bands, 593 irreducible k-points): 30 s on 4 vCPUs (AMD EPYC).", "Together these used 2.1 vCPU-hours."]}}